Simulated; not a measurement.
{"subject": "Diffusion of one Ru adatom on two layers of pseudomorphic Ru on Pt(111)", "series": ["Adatoms on two layers of pseudomorphic Ru on Pt(111), in which the adatom changes", "Ru adatoms on Pt(111), with a pseudomorphic cap beneath them, in which the cap changes"], "substrate": "The cell has Pt₄₈Ru₃₂ and one adatom, in 11.10 × 11.10 Å at 60°, and is 24.6 Å high. It was cut from the fcc crystal (a = 3.926 Å in r²SCAN+rVV10), with close-packed rows along x, and its lowest 32 atoms are held. The added element's arrangement is a chosen model, begun on the sites that continue the metal's own stacking, and wasn't compared with others, such as mixed, clustered or misfitted ones. The clean slab was relaxed in each semilocal method, also from one random shake, which found nothing lower by over 0.02 eV. No other reconstruction was tried, whatever the real face does.", "method": {"r²SCAN+rVV10": "Plane-wave PAW in the DFT code, with a cutoff of 570 eV (the middle of a smooth one), 3 × 3 k-points centred on Γ, Gaussian smearing of 0.15 eV extrapolated to zero, and a dipole correction. Spin is collinear, with a free moment. Each site and saddle is converged to 0.03 eV/Å on DFT's own forces, and each saddle's DFT curvature along its path is negative or nearly zero, unless a doubt says otherwise. Forces had an SCF tolerance of 1e-6 eV an atom, which is looser than the default. Each energy had the default, and the program's search for lower electronic states.", "PBEsol": "Converged in the same way at its own lattice constant (-0.2%), with a cutoff of 420 eV. Its points began at r²SCAN+rVV10's, and it had no search of its own for other sites or paths.", "RPBE": "Converged in the same way at its own lattice constant (+1.7%), with a cutoff of 420 eV. Its points began at r²SCAN+rVV10's, and it had no search of its own for other sites or paths.", "search": "The learned potential PET-MAD-S v1.6.0 and then PET-OMAD-S v1.0.0, corrected to this case's 13 r²SCAN+rVV10 points, proposed the structures. From 6 unlike places it found 2 sites and traced 2 paths between sites, and 1 exchange with one surface atom, of which DFT followed the lowest if it came within about 0.6 eV of the hops. Every energy here is DFT's, but which sites a saddle joins, and the stability of each point in other directions, rest on that corrected potential. An exchange that DFT didn't follow can still end far below the adatom's lowest site.", "left_out": "The energies have no zero-point or thermal part, and no spin–orbit coupling. The cell is neutral, and the surface has no defects but those named."}, "known_errors": ["No measurement on a strained, capped, alloyed or partly covered metal was compared. Against 87 measured barriers on flat faces, mostly of metals, r²SCAN+rVV10's median error is 26% (0.08 eV), more often too high than too low, which misses our mark of 20%. Between cases that share an adatom or a substrate and differ by over 0.1 eV, it has the right order in 169 of 186 pairs, with a mean error of 47% of the mean difference. The measurements have errors too, and those of different laboratories sometimes differ severalfold. On the 67 that all three have, the median errors are 25% in r²SCAN+rVV10, 26% in PBEsol and 19% in RPBE.", "Against 26 measured adsorption energies of metal atoms, nearly all on metals, r²SCAN+rVV10's median error is 26% (0.53 eV; always guessing the measured median gives 15%), and it binds too strongly in 21. That misses our mark of 10%.", "A harder search from other starts, begun on another potential, was made for 24 random cases of this sort. It changed none of 31 barriers by over 0.03 eV, and 2 more had a value in only one of the searches. Rearranged structures are only met by chance, and it met one over 0.1 eV below the usual search's lowest in 1 of those cases. In one its lowest site was 1.6 eV (20%) higher.", "In 15 random cases on flat metals, two more layers with a finer k-mesh and more vacuum changed barriers by a mean of 0.01 eV (2% of their mean size) and at most 0.03 eV, and adsorption energies by a mean of 0.04 eV (1% or less of their mean size) and at most 0.14 eV. In 1 case the larger cell gave no barrier. In one more the two cells' lowest sites were unlike structures, 2.8 eV apart.", "In 11 random cases on flat metals, a wider cell changed barriers by a mean of 0.01 eV (3% of their mean size) and at most 0.07 eV, and adsorption energies by a mean of 0.04 eV (1% of their mean size) and at most 0.11 eV. In one more the two cells' lowest sites were unlike structures, 1.1 eV apart."], "meanings": "An adsorption energy is from the clean slab and the free atom, and is negative where the atom binds. A barrier for hopping is the highest saddle on the lowest route that was found from the adatom's lowest site to a copy of it, less that site's energy. A structure counts as rearranged, and not as a site, if an atom of the slab has left its place, or if the adatom lies over 2 Å below where it would touch the slab from above (by covalent radii).", "energies_eV": {"barrier for hopping, in the easiest direction": {"r²SCAN+rVV10": 0.589, "PBEsol": 0.635, "RPBE": 0.592}, "adsorption energy": {"r²SCAN+rVV10": -5.324, "PBEsol": -6.367, "RPBE": -4.861}}, "agreement_between_methods": ["The barrier for hopping spans 0.046 eV among these 3 methods, or 8% of their mean size.", "The adsorption energy spans 1.506 eV among these 3 methods, or 27% of their mean size.", "They agree on the sign of each energy that more than one of them gives."], "rates_per_second": {"about": "At 25, 100, 250 and 400 °C, for crossing one copy of that saddle from the site that its barrier counts from, by transition-state theory with no tunnelling or recrossing. Every method takes r²SCAN+rVV10's prefactors, which treat the adatom alone, on a held slab, as a quantum harmonic oscillator. The prefactors haven't been checked against measurements, and an error of 0.1 eV in a barrier changes a rate 49-fold at 25 °C and 5.6-fold at 400 °C.", "hopping, in the easiest direction": {"prefactor": "3.2e12, 3.2e12, 3.2e12, 3.2e12 (from vibrations of 3.7, 3.7 and 5.5 THz at the site, and 4.7 and 5.2 THz across the saddle)", "r²SCAN+rVV10": "3.6e2, 3.6e4, 6.8e6, 1.2e8", "PBEsol": "5.9e1, 8.5e3, 2.4e6, 5.6e7", "RPBE": "3.2e2, 3.2e4, 6.3e6, 1.2e8", "fastest_over_slowest": "6, 4.2, 2.8, 2.2"}}, "routes_in_r²SCAN+rVV10": {"barrier for hopping, in the easiest direction": "Routes of this height span the whole plane. On the corrected potential one of them has 2 moves, of 1.6 and 1.6 Å, and advances by (-1.4, 2.4) Å."}, "sites_and_saddles_in_r²SCAN+rVV10": {"lowest site": {"place": "an hcp hollow (above an atom of the second layer)", "nearest_neighbours_A": "3 Ru at 2.37", "height_over_the_clean_slab's_outermost_atom_A": 1.57, "most_displaced_atom_of_the_slab": "Ru, by 0.21 Å", "adatom's_Bader_charge_e": -0.09, "adatom's_Hirshfeld_moment_muB": 0.3, "cell's_moment_muB": 0.43, "change_in_the_work_function_eV": -0.2, "atoms_around_the_adatom_A": "Ru 0.00 0.00 0.00; Ru 1.56 0.90 -1.53; Ru 0.00 -1.80 -1.53; Ru -1.56 0.90 -1.53; Ru 0.00 0.00 -3.54; Ru 2.80 -1.62 -1.57; Ru 0.00 3.23 -1.57; Ru -2.80 -1.62 -1.57"}, "saddle of the hop": {"energy_over_the_lowest_site_eV": 0.589, "place": "0.3 Å from a bridge", "nearest_neighbours_A": "2 Ru at 2.28, 1 Ru at 2.65", "height_over_the_clean_slab's_outermost_atom_A": 1.54, "most_displaced_atom_of_the_slab": "Ru, by 0.29 Å", "adatom's_Bader_charge_e": -0.09, "adatom's_Hirshfeld_moment_muB": 1.0, "cell's_moment_muB": 1.34, "change_in_the_work_function_eV": -0.11, "adatom's_rough_share_of_the_motion_along_the_path": 0.85, "atoms_around_the_adatom_A": "Ru 0.00 0.00 0.00; Ru 1.12 -1.29 -1.52; Ru -0.56 1.61 -1.52; Ru -1.92 -1.11 -1.44; Ru 2.40 1.39 -1.50; Ru 0.96 0.55 -3.45; Ru -3.21 1.38 -1.53; Ru -0.41 -3.47 -1.53; Ru -1.79 0.55 -3.49; Ru -0.42 -1.82 -3.49; Ru 3.76 -1.05 -1.55; Ru 0.96 3.78 -1.55"}, "other site 1": {"energy_over_the_lowest_site_eV": 0.44, "place": "an fcc hollow (above no atom of the second layer)", "nearest_neighbours_A": "3 Ru at 2.31", "height_over_the_clean_slab's_outermost_atom_A": 1.44, "most_displaced_atom_of_the_slab": "Ru, by 0.28 Å", "adatom's_Bader_charge_e": -0.05, "adatom's_Hirshfeld_moment_muB": 0.0, "change_in_the_work_function_eV": -0.06, "atoms_around_the_adatom_A": "Ru 0.00 0.00 0.00; Ru 0.00 1.87 -1.36; Ru -1.62 -0.94 -1.36; Ru 1.62 -0.94 -1.36; Ru 2.80 1.62 -1.42; Ru -2.80 1.62 -1.42; Ru 0.00 -3.24 -1.42; Ru -1.36 0.78 -3.33; Ru 0.00 -1.57 -3.33; Ru 1.36 0.78 -3.33"}}, "clean_surface": {"work_function_eV": {"r²SCAN+rVV10": 4.74, "PBEsol": 4.82, "RPBE": 4.46}, "top_layer's_d_band_centre_from_the_Fermi_level_eV": {"r²SCAN+rVV10": {"Ru": -1.55}}}, "free_atom": {"moment_muB": {"r²SCAN+rVV10": 4.0, "PBEsol": 4.0, "RPBE": 4.0}}, "run_times": ["r²SCAN+rVV10 relaxation of a bulk metal in the DFT code (1 atoms): 10 s on 8 vCPUs (AMD EPYC).", "r²SCAN+rVV10 relaxation of a clean slab (80 atoms): 1,372 s on 16 vCPUs (AMD EPYC).", "search for sites and paths on the learned potential PET-MAD-S v1.6.0 (81 atoms): 215 s on 8 vCPUs (Intel Xeon).", "r²SCAN+rVV10 single points that steer the search in the DFT code, 2 runs (81 atoms): 666 to 862 s each on 16 vCPUs (AMD EPYC, Intel Xeon).", "search for sites and paths on the learned potential PET-OMAD-S v1.0.0, corrected to the DFT points so far, 2 runs (81 atoms): 111 to 182 s each on 8 vCPUs (AMD EPYC, Intel Xeon).", "r²SCAN+rVV10 points that settle a minimum, and its search for lower states, in the DFT code, 2 runs (81 atoms): 2,557 to 2,759 s each on 16 vCPUs (AMD EPYC).", "r²SCAN+rVV10 points that settle a saddle, and its search for lower states, in the DFT code (81 atoms): 1,522 s on 16 vCPUs (AMD EPYC).", "r²SCAN+rVV10 single point of a clean slab, with the search for lower states, in the DFT code (80 atoms): 2,159 s on 16 vCPUs (Intel Xeon).", "r²SCAN+rVV10 states of a free atom in the DFT code (1 atoms): 60 s on 8 vCPUs (AMD EPYC).", "r²SCAN+rVV10 single points for the adatom's vibrations in the DFT code, 2 runs (81 atoms): 1,408 to 1,537 s each on 16 vCPUs (AMD EPYC, Intel Xeon).", "PBEsol relaxation of a bulk metal in the DFT code (1 atoms): 7 s on 8 vCPUs (AMD EPYC).", "PBEsol relaxation of a clean slab, 2 runs (80 atoms): 26 to 302 s each on 16 vCPUs (AMD EPYC).", "PBEsol single point of a clean slab, with the search for lower states, in the DFT code (80 atoms): 579 s on 16 vCPUs (Intel Xeon).", "PBEsol states of a free atom in the DFT code (1 atoms): 14 s on 8 vCPUs (AMD EPYC).", "PBEsol points that settle a minimum, and its search for lower states, in the DFT code (81 atoms): 532 s on 16 vCPUs (Intel Xeon).", "PBEsol points that settle a saddle, and its search for lower states, in the DFT code (81 atoms): 989 s on 16 vCPUs (AMD EPYC).", "RPBE relaxation of a bulk metal in the DFT code (1 atoms): 8 s on 8 vCPUs (AMD EPYC).", "RPBE relaxation of a clean slab, 2 runs (80 atoms): 28 to 320 s each on 16 vCPUs (AMD EPYC).", "RPBE single point of a clean slab, with the search for lower states, in the DFT code (80 atoms): 1,865 s on 16 vCPUs (Intel Xeon).", "RPBE states of a free atom in the DFT code (1 atoms): 16 s on 8 vCPUs (AMD EPYC).", "RPBE points that settle a minimum, and its search for lower states, in the DFT code (81 atoms): 591 s on 16 vCPUs (AMD EPYC).", "RPBE points that settle a saddle, and its search for lower states, in the DFT code (81 atoms): 690 s on 16 vCPUs (AMD EPYC)."]}